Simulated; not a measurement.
{"formula": "MnCrNbTe4", "space_group": "Cm", "property": "orbital make-up of the electronic states", "method": {"name": "r²SCAN, with Löwdin's projections of the states", "program": "our DFT code", "known_error": "In our tests on 61 crystals, our DFT code and VASP agreed within 0.05 eV on a centre and 1 point on a share nine times in ten, but another choice of orbitals often changes a share by 10 to 60% of itself, and typically moves a centre by 0.1 eV, or by 0.3 for an early metal's d and 0.7 for a metal's p."}, "notes": ["Our DFT code projects the states on free atoms' orbitals, made orthogonal by Löwdin's method, and our own script averages over energy, so counts and shares are approximate.", "A shell's centre is the mean energy of the middle 80% of its filled states, over all its element's atoms, and its marks are the means around their 10% and 90% points. Its count includes its share of the bonds, so a formally empty shell has one too.", "Energies are from the Fermi level, and states are counted down to −12 eV, or −17 for Cr 3d, Nb 4d, Te 5s and Te 5p. A shell may have gaps between its marks, so its centre is a mean and needn't be a level. Weight in a distant band can pull a mark far out, and the centre too.", "Densities of states are of both spins, and are converged to about 5%, except beside narrow peaks and in dips. Those at the Fermi level are averaged over about 0.1 eV, so beside a steep edge they take in its tail.", "The rest of the states lies in shells that aren't named, such as most elements' outer s, or in no orbital, as between the atoms. Most metals' empty p shells aren't projected on, so their neighbours' counts and shares take in part of that weight.", "These states are calculated without spin–orbit coupling, which would split Te 5p.", "The remaining notes are on the crystal's structure and ground state.", "r²SCAN can give a metal moments that are too large, or that the real one lacks, and can choose the wrong order."], "structure": {"cell": {"a": 14.67, "b": 3.956, "c": 6.97, "beta": 118.26}, "sites": [["Mn", "2a", 0, 0, 0], ["Cr", "2a", 0.2628, 0, 0.3004], ["Nb", "2a", 0.7599, 0, 0.7363], ["Te", "2a", 0.1245, 0, 0.4608], ["Te", "2a", 0.3715, 0, 0.0582], ["Te", "2a", 0.6452, 0, -0.0043], ["Te", "2a", 0.8932, 0, 0.55]], "relaxed_in": "r²SCAN", "starting_structure": "a calculated one from the Open Quantum Materials Database"}, "values": {"filled_shells": {"Mn 3d": {"electrons_per_atom": 5.5, "centre_eV": -3.63, "lower_mark_eV": -4.8, "upper_mark_eV": -1.7}, "Cr 3d": {"electrons_per_atom": 4.9, "centre_eV": -2.51, "lower_mark_eV": -4.4, "upper_mark_eV": -1.3}, "Nb 4d": {"electrons_per_atom": 4.3, "centre_eV": -2.42, "lower_mark_eV": -6.6, "upper_mark_eV": -0.3}, "Te 5s": {"electrons_per_atom": 1.8, "centre_eV": -11.68, "lower_mark_eV": -12.5, "upper_mark_eV": -9.0}, "Te 5p": {"electrons_per_atom": 4.5, "centre_eV": -3.33, "lower_mark_eV": -5.3, "upper_mark_eV": -1.3}}, "states_at_the_fermi_level_per_eV_per_atom": 0.24, "mean_states_per_eV_per_atom_in_ranges_from_the_fermi_level": {"−1.5 to 0 eV": 0.48, "−0.3 to 0 eV": 0.38, "0 to 0.3 eV": 0.33, "0 to 1.5 eV": 0.58}, "shares_at_the_fermi_level_percent": {"Nb 4d": 39, "Te 5p": 37, "Cr 3d": 12, "Mn 3d": 6, "Te 5s": 2, "the rest": 4}, "states_at_the_fermi_level_per_eV_per_atom_of_its_element": {"Mn 3d": 0.11, "Cr 3d": 0.21, "Nb 4d": 0.66, "Te 5s": 0.007, "Te 5p": 0.16}}, "ground_state": {"method": "r²SCAN", "program": "our DFT code", "energy_above_hull_meV_per_atom": 92, "magnetic_order": "antiferromagnetic"}, "notes_on_the_results": {"notes": ["Within 1.5 eV of the Fermi level the density of states, per eV and atom and averaged over about 0.1 eV, is highest (1.08) at +1.45 eV. Within 1.5 eV of the Fermi level it is lowest (0.23) at −0.05 eV."]}, "run_times": {"this_property": ["Our DFT code, r²SCAN single point with density of states (14 atoms, 9×9×9 k-mesh, 17×17×17 k-mesh for the density of states, spin-polarised): 14 min on 16 vCPUs (AMD EPYC)."]}}